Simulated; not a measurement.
{"formula": "In2(CN2)3", "space_group": "R-3c", "property": "point defect", "of": {"defect": "In on N's site"}, "method": {"name": "r²SCAN supercell at one k-point, searched from several starting structures in PBEsol, corrected for its size, and set against HSE06's band edges", "program": "VASP 6.6.1, with our DFT code for the band edges and the permittivity, and pydefect 0.10.1 for the correction"}, "notes": ["Charges from +4 to −2 were calculated, in a supercell of 66 atoms whose images lie 10.3 Å apart. There, at one mean-value k-point, away from Γ, VASP relaxed 23 defect structures with PBEsol, and then, with r²SCAN, the best at each charge that the defect held. A relaxation stops, often at its first step in the second functional, once it is predicted to gain under 4 meV more in the first or 8 meV in the second, and that gain is counted. One that runs out of steps may have up to 50 meV left. The size correction (after Kumagai and Oba) uses a static permittivity of 6.3 to 14.2 by axis.", "The remaining notes are on the crystal's structure and ground state.", "The gap in r²SCAN is typically 20 to 30% too narrow, by our tests."], "caution": "Some of these results are doubtful; see the notes after them.", "structure": {"cell": {"a": 6.094, "c": 28.914}, "sites": [["In", "12c", 0, 0, 0.1638], ["C", "18e", 0.303, 0, 0.25], ["N", "36f", 0.0047, 0.3987, 0.9574]], "relaxed_in": "r²SCAN", "starting_structure": "a calculated one from the Alexandria database"}, "values": {"host_band_gap_eV": 3.37, "stable_charges": null, "transition_levels": [{"charges": "+4/+2", "above_valence_band_eV": 1.21, "below_conduction_band_eV": 2.16}, {"charges": "+2/+1", "above_valence_band_eV": null, "below_conduction_band_eV": null}, {"charges": "+1/0", "above_valence_band_eV": null, "below_conduction_band_eV": null}], "formation_energy_with_fermi_level_at_valence_band_top_eV": {"+4": -3.65, "+3": -2.22, "+2": -1.23, "+1": null, "0": 3.76, "-2": 10.57}, "formation_energy_with_fermi_level_in_mid_gap_eV": null, "growth_for_these_energies": {"chemical_potentials_from_elements_at_0_K_eV": {"In": -0.18, "N": -0.02}, "in_equilibrium_with": ["elemental C", "solid InN from the Materials Project"]}, "unpaired_electrons": {"+4": 0, "+2": 0, "+1": 1, "0": 0}, "capture_of_a_carrier": {"charge_before": 4, "captures": "electron", "zero_phonon_line_eV": 1.94, "relaxation_energy_eV": 0.63, "mean_phonon_energy_meV": 33, "huang_rhys_factor": 19.0, "classical_barrier_to_nonradiative_capture_eV": 0.69, "emission_peak_if_radiative_eV": 1.31, "emission_width_at_300_K_eV": 0.45}}, "ground_state": {"method": "r²SCAN", "program": "our DFT code", "energy_above_hull_meV_per_atom": 0, "magnetic_order": "none"}, "notes_on_the_results": {"notes": ["Aligned by the mean electrostatic potential, HSE06's valence-band top lies 0.48 eV below r²SCAN's, and its conduction-band bottom 0.25 eV above r²SCAN's, whose gap is 2.64 eV with the supercell's settings. Unless it is said below, a deep level stays put while those edges move, so its depth changes by that edge's shift.", "The level (+4/+2) takes more than one electron at once (negative U), and there the charge +3 lies 0.22 eV higher. No negative state was found to be stable in the gap (though the crossing (0/−2) lies only 0.04 eV inside the conduction band).", "At a charge of 0, it has 5 N at 2.56 to 2.86 Å, where N had 1 C at 1.22 Å (of which 1 C is now 3.70 Å away), and lies 2.5 Å off the site, and one C atom has moved 1.0 Å off its site. At a charge of +2, it has 5 N at 2.58 to 2.86 Å and 1 C at 3.08 Å, where N had 1 C at 1.22 Å, and lies 2.6 Å off the site. At a charge of +4, it has 5 N at 2.27 to 2.31 Å and 1 C at 2.38 Å, where N had 1 C at 1.22 Å, and lies 2.7 Å off the site, and one C atom has moved 0.8 Å off its site. At a charge of +1 the defect has the localised electron. 40% of its orbital is on one In. The In's 6 bonds to N, of 2.19 to 2.45 Å, lengthen by between 0.01 and 0.37 Å.", "At a charge of −2 it or the atoms near it can rearrange, but the best such structure that was found misses being stable by 0.08 eV where it comes nearest: it has 5 N at 2.59 to 2.91 Å and 1 C at 3.09 Å, where N had 1 C at 1.22 Å (of which 1 C is now 3.52 Å away), and lies 2.4 Å off the site, and one C atom has moved 1.0 Å off its site.", "By these energies the crystal can't form from N₂ at 1000 K and 1 bar (−1.03 eV for N), so the growth that needs the least of that gas is taken, whether or not it is the best.", "At a charge of +4 the defect can capture an electron from the conduction-band bottom, which frees 1.94 eV. The atoms then move, by 3.9 amu^½ Å in mass-weighted distance, and give 0.63 eV to phonons, so the emission peaks at 1.31 eV. Of that relaxation, 0.21 eV is the correction for the cell's size, mostly for the ions' polarisation beyond it. The motion and its forces are only those within the cell. By the forces that set off that motion, the phonons' mean energy is 33 meV, and so the Huang–Rhys factor is 19. That makes the band 0.34 eV wide at half its height in the cold, and 0.45 eV at 300 K. The two states' parabolas cross 0.69 eV up, which is the classical barrier to capture without light. Any error in HSE06's gap passes into these energies. This capture is at the level (+4/+3), 1.43 eV above the valence-band top and 1.94 eV below the conduction-band bottom. That isn't among the levels above, since the state at a charge of +3 misses being stable by 0.22 eV where it comes nearest. In that state, with one unpaired electron and 44% of the atoms' spin on one In, it has 5 N at 2.33 to 2.52 Å and 1 C at 2.71 Å, where N had 1 C at 1.22 Å, and lies 2.7 Å off the site, and one N atom has moved 0.7 Å towards the defect's site. Stiff modes rule the phonons' mean energy, so the Huang–Rhys factor is a lower bound. In our tests in GaN, this method's emission peaks were 0.15 to 0.9 eV too low.", "At a charge of +1 the electron is loosely trapped. In our tests such ones came out up to 1.1 eV deeper than in HSE06, so that charge's energy and levels aren't settled. That charge may be the lowest in mid-gap, so the energy there isn't settled.", "These numbers aren't settled, and are only for information. The charges that came out stable are +4, +2, +1 and 0. With the Fermi level at the valence-band top, the formation energy came out at 1.21 eV at a charge of +1. A localised carrier's energy is from an orbital of the distorted cell without it, and moves with its band edge from r²SCAN to HSE06. Counted from the valence-band top, the runs put the level (+2/+1) at 2.43 eV and the level (+1/0) at 2.55 eV. In mid-gap the formation energy came out at 2.14 eV.", "With the Fermi level less than 0.91 eV above the valence-band top its energy is below zero, so it would form until it had pushed the Fermi level back. The supercell's shape and volume were held, and the strain around this In reaches its images, so the formation energies may be too high or too low.", "The size correction reaches 3.5 eV, so the energy at a charge of +4 and +3 is less sure. No charge more positive than +4 was calculated, though it may reach one, so a level may be missing, and the formation energy too high. At a charge of 0, +2 and +4 it has moved so far that it is really an interstitial beside a vacancy. Only the nearest neighbours are listed, so longer bonds may be left out. HSE06 often makes so wide a gap too narrow, by a few tenths of an eV or, in the widest, by over 2 eV, so levels may lie further from one edge or both than is given, and one just inside the true gap may be missed. The edges' error also passes into the formation energies of charged states, and of those with a shallow or localised carrier."], "on_the_method": {"known_error": "This sort of defect wasn't checked systematically, but donors' levels deeper than 0.1 eV were 0.4 eV from measured ones on average, and anion vacancies' 0.6 eV; formation energies were 0.5 eV off for Schottky and Frenkel pairs, nearly all in halides, and a like calculation of neutral oxygen vacancies was 0.8 eV off."}}, "run_times": {"this_property": ["Our DFT code, r²SCAN single point (22 atoms, 32 k-points): 6 s on 4 vCPUs (Intel Xeon Platinum 8375C).", "Our DFT code, HSE06 single point with band energies (22 atoms, 32 k-points, bands at 1 k-point): 28 s on 16 vCPUs (AMD EPYC).", "Our DFT code, r²SCAN single point with band energies (22 atoms, 64 k-points, bands at 4 k-points): 2 s on one H100 GPU.", "Our DFT code, r²SCAN DFPT Γ-point phonons, permittivity and Born charges with their ground state (22 atoms, 49 k-points, further k-points of its own for the field's response): 2.1 min on 4 vCPUs (AMD EPYC).", "pydefect, finite-size charge corrections, 31 runs: 2 to 4 s each on 4 vCPUs, summing to 66 s.", "Its runs, timed or not, include those on the perfect crystal, and any on an element, but not those behind its hull of competing phases."]}}